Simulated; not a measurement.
{"formula": "Cu2InAlSe4", "space_group": "I-42m", "property": "large polarons", "method": {"name": "r²SCAN, by Fröhlich's model and Feynman's solution of it, from the band masses, the Born charges and the vibrations at Γ", "program": "dft", "known_error": "In our tests on six simple semiconductors and halides, the electrons' coupling lay within 20% of the value that follows from measurements in five (listed by Devreese, arXiv:cond-mat/0004497) and was half of it in CuCl (whose measured phonon we took from memory), and holes, edges of d or f bands and compounds of Pb, Bi or Po weren't tested."}, "notes": ["Spin–orbit coupling is left out. Where an edge is made of the levels of In or Se, other than s levels, it can change that carrier's mass severalfold, and the other values change with the mass.", "Masses are in electron masses, at the polar phonons' energy from each band edge, and α is the Fröhlich coupling. The model leaves out short-range forces, which can trap a carrier whatever its α.", "The remaining notes are on the crystal's structure and ground state.", "r²SCAN puts Cu's and Ag's filled d levels too high, so such a compound's gap is typically 0.6 to 1.1 eV too narrow, and can close."], "caution": "Some of these results are doubtful; see the notes after them.", "structure": {"cell": {"a": 5.694, "c": 11.354}, "sites": [["Cu", "4d", 0, 0.5, 0.25], ["In", "2a", 0, 0, 0], ["Al", "2b", 0, 0, 0.5], ["Se", "8i", 0.2341, 0.2341, 0.3673]], "relaxed_in": "r²SCAN", "starting_structure": "a calculated one from the Alexandria database"}, "values": {"electron_frohlich_coupling": 0.176, "electron_polaron_binding_meV": 5.0, "electron_polaron_mass_m_e": 0.1, "hole_frohlich_coupling": 0.454, "hole_polaron_binding_meV": 13, "hole_polaron_mass_m_e": 0.74, "mean_longitudinal_polar_phonon_meV": 28}, "ground_state": {"method": "r²SCAN", "program": "dft", "energy_above_hull_meV_per_atom": 5, "magnetic_order": "none"}, "notes_on_the_results": {"notes": ["ε∞ is 8.74 and ε₀ is 11.3, and 1/ε∞ − 1/ε₀, as a mean over directions, is 0.0257. The longitudinal polar modes that screen most lie between 18 and 46 meV.", "Electrons, at Γ: the conductivity mass is 0.098, and α uses ⟨√m⟩² = 0.093. Summed over the polar modes, α is 0.18, and with a mean phonon of 28 meV the length √(ħ/2mω) is 38.3 Å. The polaron is bound by 5.0 meV, and its mass is 0.10.", "Holes, at Γ: the conductivity mass is 0.67, and α uses ⟨√m⟩² = 0.62, over 2 bands. Summed over the polar modes, α is 0.45, and with a mean phonon of 28 meV the length √(ħ/2mω) is 14.8 Å. The polaron is bound by 12.8 meV, and its mass is 0.74. With the band's anisotropy, the coupling adds to the polaron's mass, to first order, as α = 0.52 would in a round band. By direction and band, the masses run from about 0.098 to 4.0 or more, so one mass stands for them only roughly.", "Each band within 0.12 eV of an edge is calculated out to 0.4 Å⁻¹ from it, and interpolated smoothly between the calculated directions. The conductivity mass is from the carriers' mean squared speed in those bands, by Boltzmann's weights. Their kT is set to two fifths of the phonons' energy, so that a parabolic band's current would be carried at that energy.", "For the coupling and the range of masses, a band is taken as a parabola in each direction, which understates α and the polaron's mass where it flattens further out. Where it doesn't reach the phonons' energy, the parabola is fitted where it comes nearest to that, and is rough. In the coupling, a split-off band counts by its Boltzmann factor at 300 K, or is left out if it's over 0.04 eV away and flat in some direction. A polaron's mass is the conductivity mass times the factor that Feynman's whole solution gives for the ellipsoid that best fits its band.", "With so narrow a calculated gap, ε∞ and a light band's mass can be far off, and the polarons' values with them."]}, "run_times": {"this_property": ["r²SCAN DFPT Γ-point phonons, permittivity and Born charges with their ground state (8 atoms, 200 k-points, further k-points of its own for the field's response): 86 s on 16 vCPUs (AMD EPYC).", "r²SCAN single point with band energies (8 atoms, 147 k-points, bands at 49 k-points): 16 s on 4 vCPUs (AMD EPYC).", "Together these used 24 vCPU-minutes."]}}